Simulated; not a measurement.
{"material": "amorphous Zn₅₃Si₂₈W₁₉ oxide", "family": "amorphous oxide semiconductors", "design": {"base": "Zn", "second": "Si", "second_percent": 28, "third": "W", "third_percent": 19, "fourth": null, "fourth_percent": 0}, "nominal_atomic_percent": {"O": 62.41, "Si": 10.53, "W": 7.14, "Zn": 19.92}, "method": "One cell of this glass, which learned potentials quenched from the melt and DFT then relaxed. One cell's values scatter about the glass's. Springs kept the hot anions from pairing. So fast a quench leaves more disorder than a real glass has, and the composition may really crystallise or unmix. VASP then calculated the cells in r²SCAN+rVV10 at one k-point, without spin. A cell counts as relaxed if no force is over 0.15 eV/Å. A learned potential proposes how the ions follow a strain or a field, and directions in which it slides are pinned. That can leave one cell's modulus a fifth too high. The moduli are Voigt's averages, an upper bound. Neighbours are counted within 1.32 times the cation's usual distance to its three nearest anions, and their means are over the cations. The mean bond length averages each kind of bond's median. The formation energy is from the elements' crystals and molecules, whose runs had their own cutoff and k-meshes, with no correction. The electrons' responses are plain r²SCAN's. The spectrum is of independent electrons on a finer mesh, with the empty bands raised by HSE06's shift. Tauc's line is fitted where α is 30,000 to 200,000 per cm, and no gap is given where it ends well below the cells' lowest transitions. The index is at 633 nm, from ε∞ in a finite field, with that spectrum's dispersion.", "check_against_measurements": {"summary": "Against measurements on dense films and bulk glasses of oxides and oxynitrides, this method's mean error, and its root-mean-square error in a change, were: density 1% low and 5% (45 cases); Young's modulus 18% low and 21% (29 cases); index 1% high and 3% (34 cases); dielectric constant κ 3% low and 37% (76 cases); Tauc gap 13% low and 23% (31 cases, and 1 with no value). Over amorphous materials of all sorts, they were 1% high and 2% for 50 bond lengths, and 1% high and 13% for 53 coordination numbers. No formation energy or thermal conductivity was compared.", "properties": {"density": {"bar": "met", "least_change_taken_as_resolved": "12%"}, "Young's modulus": {"bar": "missed, with an error in a change of 21% (23% among films), against a bar of 11% and 64% for predicting no change", "least_change_taken_as_resolved": "26%"}, "refractive index": {"bar": "missed, with an error in a change of 4.1% among films, against a bar of 3.5% and 19% for predicting no change", "least_change_taken_as_resolved": "7%"}, "dielectric constant κ": {"bar": "missed, with an error in a change of 37% (45% among films), against a bar of 15% and 90% for predicting no change", "least_change_taken_as_resolved": "57%"}, "mean bond length": {"bar": "missed, with an error in a change of 2.7% among films, against a bar of 2% and 22% for predicting no change", "least_change_taken_as_resolved": "4%"}, "mean coordination number": {"bar": "missed, with an error in a change of 13% (15% among films), against a bar of 10% and 69% for predicting no change", "least_change_taken_as_resolved": "17%"}}}, "atoms_in_the_cell": {"O": 60, "Si": 10, "W": 7, "Zn": 19}, "density_g_per_cm3": 5.012, "youngs_modulus_gpa": 66.018, "mean_coordination": 4.333, "mean_bond_length_angstrom": 1.858, "formation_energy_ev_per_atom": -2.203, "bulk_modulus_gpa": 49.496, "shear_modulus_gpa": 25.835, "failures": [], "structure_from_the_learned_potential": {"cubic_cell_side_angstrom": 10.849, "positions_angstrom": {"O": [[9.303, 6.703, 6.034], [0.206, 1.09, 3.838], [7.741, 1.515, 0.814], [7.995, 2.847, 3.742], [7.475, 3.956, 6.401], [3.445, 7.523, 6.718], [6.25, 8.892, 4.737], [1.612, 3.847, 4.313], [9.942, 7.376, 8.311], [6.05, 10.747, 7.864], [10.791, 5.415, 2.952], [8.898, 3.152, 9.818], [5.499, 7.7, 8.743], [0.393, 2.985, 2.08], [9.521, 6.644, 10.756], [3.772, 6.528, 4.115], [7.548, 4.739, 1.056], [1.85, 7.61, 8.89], [0.34, 0.567, 6.336], [4.86, 2.279, 7.384], [0.883, 4.93, 9.478], [2.625, 9.755, 10.808], [1.847, 0.938, 1.551], [3.625, 4.87, 8.494], [7.432, 5.975, 8.893], [4.312, 0.516, 1.226], [10.011, 3.262, 5.625], [7.333, 9.319, 1.723], [1.509, 5.404, 6.674], [1.0, 7.708, 1.297], [9.336, 9.376, 6.523], [5.904, 6.281, 6.149], [6.624, 6.262, 3.029], [8.002, 8.505, 9.528], [8.654, 10.673, 3.949], [1.568, 2.75, 7.684], [0.232, 9.306, 4.362], [4.077, 0.76, 9.35], [5.478, 9.633, 10.497], [2.843, 1.443, 5.964], [1.294, 0.826, 9.681], [0.825, 8.181, 6.571], [3.892, 1.572, 3.754], [10.646, 9.025, 10.189], [9.186, 7.61, 3.16], [4.917, 5.417, 1.347], [6.505, 2.018, 9.423], [8.744, 0.548, 9.383], [6.048, 0.329, 2.794], [3.043, 2.714, 10.77], [4.365, 3.966, 5.176], [6.612, 7.063, 0.347], [4.62, 8.526, 2.141], [5.344, 2.86, 2.008], [2.351, 4.858, 2.007], [3.317, 7.146, 0.23], [8.455, 1.045, 6.244], [2.788, 9.779, 7.758], [6.065, 1.539, 5.222], [10.222, 0.532, 1.361]], "Si": [[0.421, 1.379, 2.246], [8.015, 1.867, 10.075], [2.208, 8.285, 7.423], [1.086, 4.272, 2.821], [10.083, 7.908, 6.82], [5.429, 1.267, 8.516], [4.874, 1.43, 2.505], [6.823, 7.323, 9.603], [6.446, 5.859, 1.443], [9.539, 7.922, 9.766]], "W": [[10.19, 10.57, 5.039], [5.603, 9.74, 1.387], [2.742, 0.979, 10.754], [8.349, 2.719, 5.493], [1.894, 4.471, 8.16], [1.932, 8.119, 10.699], [4.408, 2.22, 5.535]], "Zn": [[5.51, 5.485, 4.411], [3.837, 3.92, 1.158], [3.539, 6.572, 2.176], [9.83, 6.256, 4.31], [8.447, 0.084, 1.987], [0.988, 2.444, 5.53], [4.786, 7.855, 5.302], [4.702, 6.219, 7.694], [6.765, 10.68, 4.669], [8.639, 4.944, 10.202], [7.632, 5.873, 6.939], [10.378, 0.084, 10.299], [10.127, 6.902, 1.706], [7.336, 3.059, 1.913], [4.664, 9.459, 8.621], [2.594, 5.384, 5.07], [7.429, 8.038, 3.514], [1.883, 0.689, 7.611], [8.045, 10.567, 7.769]]}}, "structure_relaxed_by_dft": {"cubic_cell_side_angstrom": 10.77, "positions_angstrom": {"O": [[9.248, 6.414, 5.964], [0.226, 1.114, 3.832], [7.651, 1.528, 0.802], [8.003, 2.832, 3.733], [7.36, 3.849, 6.416], [3.428, 7.443, 6.65], [6.224, 8.893, 4.778], [1.486, 3.987, 4.205], [9.869, 7.235, 8.209], [5.933, 10.653, 7.738], [10.531, 5.312, 2.703], [8.85, 3.137, 9.727], [5.42, 7.674, 8.674], [0.494, 2.913, 1.968], [9.421, 6.671, 10.708], [3.724, 6.549, 4.082], [7.531, 4.747, 1.048], [1.823, 7.571, 8.766], [0.265, 0.471, 6.337], [4.752, 2.268, 7.287], [0.842, 4.992, 9.55], [2.75, 9.623, 10.644], [1.875, 0.768, 1.6], [3.639, 4.86, 8.615], [7.366, 5.934, 8.845], [4.351, 0.519, 1.212], [9.909, 3.098, 5.741], [7.353, 9.224, 1.739], [1.535, 5.246, 6.71], [1.014, 7.77, 1.327], [9.279, 9.12, 6.326], [5.856, 6.223, 6.1], [6.685, 6.291, 3.031], [7.952, 8.485, 9.341], [8.66, 10.579, 3.932], [1.66, 2.69, 8.007], [0.494, 9.286, 4.222], [4.03, 0.752, 9.262], [5.582, 9.637, 10.386], [2.642, 1.661, 5.888], [1.268, 0.773, 9.682], [0.823, 7.975, 6.412], [3.825, 1.481, 3.733], [10.61, 8.952, 10.032], [9.231, 7.649, 3.312], [4.921, 5.418, 1.432], [6.448, 2.017, 9.3], [8.658, 0.529, 9.315], [6.069, 0.315, 2.805], [3.005, 2.67, 0.01], [4.278, 4.008, 5.068], [6.563, 7.08, 0.34], [4.58, 8.466, 2.067], [5.31, 2.87, 2.082], [2.302, 4.918, 1.9], [3.246, 6.97, 0.151], [8.222, 0.909, 6.237], [2.71, 9.738, 7.59], [5.998, 1.657, 5.119], [10.148, 0.499, 1.367]], "Si": [[0.462, 1.322, 2.232], [7.943, 1.865, 9.983], [2.171, 8.216, 7.298], [1.027, 4.295, 2.664], [10.016, 7.666, 6.683], [5.357, 1.263, 8.41], [4.88, 1.404, 2.521], [6.756, 7.302, 9.508], [6.45, 5.879, 1.453], [9.48, 7.867, 9.63]], "W": [[10.188, 10.345, 4.996], [5.629, 9.672, 1.368], [2.737, 0.926, 10.712], [8.23, 2.611, 5.506], [1.904, 4.438, 8.284], [1.916, 8.038, 10.586], [4.299, 2.274, 5.448]], "Zn": [[5.462, 5.51, 4.324], [3.83, 3.942, 1.151], [3.486, 6.604, 2.154], [9.659, 6.012, 4.192], [8.372, 0.138, 2.02], [0.918, 2.438, 5.245], [4.76, 7.848, 5.277], [4.662, 6.142, 7.651], [6.767, 10.671, 4.797], [8.659, 4.928, 10.142], [7.553, 5.755, 6.905], [10.282, 0.082, 10.234], [10.03, 7.044, 1.729], [7.304, 3.079, 1.925], [4.542, 9.41, 8.578], [2.53, 5.429, 5.063], [7.455, 8.076, 3.585], [1.813, 0.75, 7.557], [7.906, 10.374, 7.787]]}}, "run_times": ["melt and quench on the learned potential PET-MAD-S 1.6 (with VASP's single points, to correct its pressure), 6 runs (96 to 101 atoms): 2,150 to 3,484 s each on 16 vCPUs (AMD EPYC, Intel Xeon).", "r²SCAN+rVV10 relaxation in VASP, 6 runs (96 to 101 atoms): 930 to 3,825 s each on 16 vCPUs (AMD EPYC, Intel Xeon).", "r²SCAN response to a field in VASP, 4 runs (96 to 101 atoms): 2,972 to 3,815 s each on 16 vCPUs (AMD EPYC).", "r²SCAN+rVV10 force constants in VASP, 4 runs (96 to 101 atoms): 1,142 to 2,319 s each on 16 vCPUs (AMD EPYC).", "r²SCAN+rVV10 elastic constants in VASP, 6 runs (96 to 101 atoms): 1,708 to 3,000 s each on 16 vCPUs (AMD EPYC, Intel Xeon).", "HSE06 levels in VASP, 4 runs (96 to 101 atoms): 231 to 332 s each on 16 vCPUs (AMD EPYC, Intel Xeon).", "r²SCAN optical spectrum in VASP, 4 runs (96 to 101 atoms): 1,275 to 2,354 s each on 16 vCPUs (AMD EPYC, Intel Xeon).", "r²SCAN response to a field in VASP (again, by damped steps, as the Born charges had missed their sum rule) (96 atoms): 3,813 s on 16 vCPUs (AMD EPYC)."]}